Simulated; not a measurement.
{"formula": "AgAl5Te8", "space_group": "C2", "property": "band gap under pressure", "method": {"name": "r²SCAN+rVV10, from cells of slightly less and more volume with the shape and atoms relaxed, at 0 K", "program": "dft", "known_error": "In our tests of r²SCAN on nine mostly stiff crystals without moments, the gap's dE/d ln V was on average 1.0 eV from the measured one and its dE/dP 7 meV per GPa, though a soft crystal's error per GPa can be many times that."}, "notes": ["The slopes leave out spin–orbit coupling, which can change them.", "The remaining notes are on the crystal's structure and ground state.", "r²SCAN+rVV10 puts Cu's and Ag's filled d levels too high, so such a compound's gap is typically 0.6 to 1.1 eV too narrow, and can close.", "With spin–orbit coupling a gap in r²SCAN+rVV10 is usually too narrow, so it needn't be nearer the real one than the gap without."], "caution": "Some of these results are doubtful; see the notes after them.", "values": {"gap_slope_with_pressure_meV_per_GPa": 26.7, "gap_slope_with_log_volume_eV": -0.94, "least_direct_gap_slope_with_log_volume_eV": -0.94, "hydrostatic_bulk_modulus_GPa": 35.2}, "structure": {"cell": {"a": 8.554, "b": 11.873, "c": 8.578, "beta": 90.35}, "sites": [["Ag", "2a", 0, 0, 0], ["Al", "2a", 0, 0.4823, 0], ["Al", "2b", 0, 0.0104, 0.5], ["Al", "2b", 0, 0.4946, 0.5], ["Al", "4c", 0.2367, 0.2461, 0.2493], ["Te", "4c", 0.0042, 0.6255, 0.2477], ["Te", "4c", 0.023, 0.1363, 0.7425], ["Te", "4c", 0.2436, 0.8679, 0.4879], ["Te", "4c", 0.2468, 0.3571, 0.989]], "relaxed_in": "r²SCAN+rVV10", "starting_structure": "a guess, made by putting other elements into another crystal's structure, and relaxing or resizing it with learned potentials"}, "ground_state": {"method": "r²SCAN+rVV10", "program": "dft", "energy_above_hull_meV_per_atom": 1, "band_gap_eV": 1.2, "band_gap_with_spin_orbit_eV": 1.05, "magnetic_order": "none"}, "notes_on_the_results": {"notes": ["With 2% less and more volume (steps of 0.02 in ln V), and the shape and atoms relaxed, the pressure changes by +0.74 and −0.67 GPa, which is a bulk modulus of 35.2 GPa. Each 1% of volume changes a by 0.36%, b by 0.28% and c by 0.36%, and the angles too.", "The r²SCAN+rVV10 gap changes by +16 meV when squeezed and by −21 meV when stretched, so dE/d ln V is −0.94 eV and dE/dP is 26.7 meV per GPa.", "The gap stays direct, so the least direct gap has nearly the same slope.", "A slope of under 1 eV in the volume is within the method's error, so even its sign is unsure."]}, "run_times": {"this_property": ["r²SCAN+rVV10 relaxation in a fixed cell, 9 runs (14 atoms, 96 k-points): from 16 s (1 step) to 51 s (5 steps) on 16 vCPUs, summing to 5.1 min.", "r²SCAN+rVV10 single point with band energies, 3 runs (14 atoms): from 11 s (24 k-points, bands at 32 k-points) to 16 s (3×3×3 k-mesh, bands at 50 k-points) on 16 vCPUs (AMD EPYC), summing to 40 s.", "Together these used 92 vCPU-minutes."]}}